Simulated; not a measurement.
{"formula": "K(H2S)(SH)", "space_group": "Cmc2_1", "property": "one free layer's structure and bands, and the energy to peel it off the crystal", "method": {"name": "r²SCAN+rVV10, with HSE06 for the gap that is marked so", "program": "dft", "known_error": "In our tests its exfoliation energies lay within the wide scatter of measurements for three crystals and 35% under the one measurement for a fourth, the gaps of 11 monolayers were on average a fifth narrower than tunnelling spectra give on a substrate (which itself narrows them), and the ionisation energies of three dichalcogenides were within 0.15 eV of the usual values on a substrate, so that with the narrow gaps their affinities came out 0.4 to 0.6 eV too large, while wide-gap BN's ionisation energy was 1.5 eV too small. Those tests were all without HSE06."}, "notes": ["Energies are for each Å² that the layer has in the crystal.", "The layers touch through hydrogen atoms and may be held by hydrogen bonds, which hold none of the crystals in our tests.", "The layer's values leave out spin–orbit coupling.", "The shortest contact between the crystal's layers is H–H.", "The layer was relaxed with about 14 Å of vacuum between its images, keeping its symmetry, and wasn't tested for distortions or unstable vibrations. Its cell is converged to about 0.3% by its stress, with any steps made between relaxations in fixed cells.", "The space group and the ground state are the bulk crystal's, as are the sizes of the errors in the later notes, though their warnings about the method hold for the layer too.", "The remaining notes are on the crystal's structure and ground state.", "The gap in r²SCAN+rVV10 is typically 20 to 30% too narrow, by our tests."], "caution": "Some of these results are doubtful; see the notes after them.", "values": {"exfoliation_energy_meV_per_Å2": 9.1, "exfoliation_energy_meV_per_atom": 25, "exfoliation_energy_without_relaxing_the_layer_meV_per_Å2": 32.4, "layer_band_gap_eV": 4.58, "layer_gap_is_direct": null, "layer_least_direct_gap_eV": 4.59, "layer_least_direct_gap_at": "Γ", "layer_band_gap_hse06_eV": 5.08, "layer_ionisation_energy_eV": 6.13, "layer_electron_affinity_eV": 1.55, "layer_magnetic_order": "none", "layer_thickness_between_outermost_nuclei_Å": 5.72, "layer_strain_when_freed_percent": {"least": -6.0, "greatest": -2.7}, "layer_spacing_in_the_crystal_Å": 6.07, "shortest_contact_between_layers_Å": 2.27}, "structure": {"free_layer": {"layer_group_in_its_standard_setting": "pm2_1n", "cell": {"a": 5.363, "b": 5.666, "gamma": 90.0}, "columns": ["element", "x", "y", "height_Å"], "atoms": [["K", 0.4307, 0.5, -0.137], ["K", 0.9307, 0.0, 0.137], ["H", 0.4625, 0.0, -2.858], ["H", 0.0952, 0.326, -2.322], ["H", 0.0952, 0.674, -2.322], ["H", 0.5951, 0.174, 2.322], ["H", 0.5951, 0.826, 2.322], ["H", 0.9625, 0.5, 2.858], ["S", 0.9206, 0.5, -2.364], ["S", 0.4219, 0.0, -1.534], ["S", 0.9219, 0.5, 1.534], ["S", 0.4206, 0.0, 2.364]], "relaxed_in": "r²SCAN+rVV10"}, "bulk_crystal": {"cell": {"a": 5.821, "b": 12.143, "c": 5.707}, "sites": [["K", "4a", 0, 0.2361, 0], ["H", "4a", 0, 0.4681, 0.3401], ["H", "8b", 0.1699, 0.0143, 0.5262], ["S", "4a", 0, 0.0911, 0.5086], ["S", "4a", 0, 0.3808, 0.4875]], "relaxed_in": "r²SCAN+rVV10", "starting_structure": "a calculated one, made by putting other elements into a structure from the Materials Project or the Crystallography Open Database and relaxing it with the learned potential PET-OMat"}}, "ground_state": {"method": "r²SCAN+rVV10", "program": "dft", "energy_above_hull_meV_per_atom": 28, "magnetic_order": "none"}, "notes_on_the_results": {"notes": ["The layer changes its shape when it's freed, with atoms moving by up to 0.7 Å.", "The layer's gap comes out indirect, with its valence top at S and its conduction bottom at Γ, but by under 0.1 eV, too little for the method to settle.", "In HSE06, by the DFT code, at the same positions and without spin–orbit coupling, the layer's gap is 5.08 eV, direct or nearly so. The crystal's gap in HSE06 is 4.77 eV.", "The remaining notes are on the crystal's structure and ground state.", "The crystal's relaxation moved far from the starting structure."]}, "run_times": {"this_property": ["r²SCAN+rVV10 single point, 9 runs (12 atoms): from 7 s to 19 s (both of those: 80 k-points) on 4 vCPUs, summing to 1.7 min.", "r²SCAN+rVV10 relaxation in a fixed cell, 5 runs (12 atoms): from 9 s (16 k-points, cell with vacuum, 4 steps) to 25 s (16 k-points, cell with vacuum, 15 steps) on 16 vCPUs (Intel Xeon), summing to 89 s.", "r²SCAN+rVV10 relaxation in a fixed cell, 3 runs (12 atoms, 16 k-points, cell with vacuum): from 12 s to 15 s (both of those: 5 steps) on 4 vCPUs (AMD EPYC), summing to 39 s.", "r²SCAN+rVV10 single point with band energies (12 atoms, 20 k-points, bands at 30 k-points, cell with vacuum): 19 s on 16 vCPUs (Intel Xeon).", "r²SCAN+rVV10 single point with band energies (12 atoms, 20 k-points, bands at 14 k-points, cell with vacuum): 30 s on 4 vCPUs (Intel Xeon).", "HSE06 single point with band energies, 2 runs (12 atoms): 7 s (36 k-points, bands at 2 k-points) and 12 s (12 k-points, bands at 3 k-points, cell with vacuum) on 16 vCPUs.", "Together these used 45 vCPU-minutes."]}}